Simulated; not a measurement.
{"formula": "Pd3Cu2Ag", "space_group": "P4/mmm", "property": "plasma frequency and Fermi velocity", "method": {"name": "r²SCAN", "program": "The DFT code and BoltzTraP2 26.3.1", "known_error": "In our tests on 28 metals, its plasma frequencies missed the measured ones by 13% in the median and were mostly too high, most of all in the magnets Fe and FeSn, at 1.7 and 2.6 times the measured."}, "notes": ["BoltzTraP2 interpolated the bands from 546 irreducible k-points. The sums over the Fermi surface are at 300 K, without spin–orbit coupling. The plasma frequency is Drude's, unscreened. All electrons are taken to have one mean free path λ, which isn't calculated. Correlations that make electrons heavier are left out."], "structure": {"cell": {"a": 2.807, "c": 10.788}, "sites": [["Pd", "1a", 0, 0, 0], ["Pd", "2g", 0, 0, 0.3113], ["Cu", "2h", 0.5, 0.5, 0.1561], ["Ag", "1d", 0.5, 0.5, 0.5]], "relaxed_in": "r²SCAN", "starting_structure": "a calculated one from the Alexandria database"}, "values": {"plasma_frequency_eV": 6.45, "rms_fermi_velocity_1e5_m_per_s": 6.97, "resistivity_times_mean_free_path_1e-16_ohm_m2": 9.32, "lowest_plasma_frequency_eV": 5.81, "highest_plasma_frequency_eV": 6.74, "resistivity_times_mean_free_path_along_best_axis_1e-16_ohm_m2": 8.02, "resistivity_times_mean_free_path_along_worst_axis_1e-16_ohm_m2": 13.8}, "ground_state": {"method": "r²SCAN", "program": "dft", "energy_above_hull_meV_per_atom": 14, "magnetic_order": "none"}, "notes_on_the_results": {"notes": ["The plasma frequency is 6.74 eV in the ab plane and 5.81 along c, with a root mean square of 6.45. On their own k-mesh, these sums have 0.46 states per eV and atom at the Fermi level.", "The resistivity times λ is 8.02 × 10⁻¹⁶ Ω m² in the ab plane and 13.8 along c, with a harmonic mean of 9.32."]}, "run_times": {"this_property": ["r²SCAN single point with band energies, 4 runs (6 atoms, 512 k-points): from 15 s (bands at 98 k-points) to 30 s (bands at 320 k-points) on 4 vCPUs, summing to 88 s.", "r²SCAN single point with band energies (6 atoms, 512 k-points, bands at 546 k-points): 9 s on 16 vCPUs (AMD EPYC).", "BoltzTraP2, band interpolation and Boltzmann transport, 3 runs (6 atoms, 10 bands): from 17 s (98 irreducible k-points) to 21 s (546 irreducible k-points) on 4 vCPUs (AMD EPYC), summing to 58 s.", "Together these used 12 vCPU-minutes."]}}